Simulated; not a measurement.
{"formula": "RbNdTa2O7", "space_group": "P4/mmm", "property": "electronic permittivity and Born charges", "method": {"name": "HSE06 perturbation theory, with the ions held, on the structure from r²SCAN", "program": "our DFT code", "known_error": "In our tests of HSE06 on 19 crystals without moments, the electronic permittivity was typically 2% from the measured one, and at worst 35% too low, but no tested crystal had 4f in the core."}, "notes": ["The indices and the reflectance, at normal incidence, hold well below the gap and above the vibrations, and the polarisability is by Clausius and Mossotti's relation. A single permittivity is a mean over directions, and the single index and the reflectance follow from the mean electronic permittivity. The principal indices are listed lowest first, and the birefringence is their spread.", "Tensors have x along a and y in the plane of a and b, and a Born tensor is that of the atom at its site's listed position, with a row for each direction of the field. An element's sites are numbered in the structure's order.", "The values leave out spin–orbit coupling.", "The remaining notes are on the crystal's structure and ground state.", "Nd is calculated as trivalent, with its 4f electrons held in the core, so their moment and levels are left out. Its PAW file is pslibrary's, regenerated with an added f projector that was set by agreement with VASP.", "The gap in r²SCAN is usually too narrow, but the 4f levels that are left out, above all Pr's and Tb's, can really lie inside a wide gap, and make the real one narrower still.", "The ground state's values with spin–orbit coupling are our DFT code's without it, plus the changes that VASP finds in r²SCAN, since our DFT code can't add it with our PAW files that hold 4f electrons in the core."], "caution": "Some of these results are doubtful; see the notes after them.", "structure": {"cell": {"a": 3.864, "c": 11.187}, "sites": [["Rb", "1a", 0, 0, 0], ["Nd", "1b", 0, 0, 0.5], ["Ta", "2h", 0.5, 0.5, 0.2985], ["O", "1d", 0.5, 0.5, 0.5], ["O", "2h", 0.5, 0.5, 0.1388], ["O", "4i", 0, 0.5, 0.3381]], "relaxed_in": "r²SCAN", "starting_structure": "a calculated one from the Open Quantum Materials Database"}, "values": {"electronic_permittivity": 3.61, "refractive_index": 1.9, "principal_refractive_indices": [1.834, 1.933, 1.933], "birefringence": 0.099, "reflectance_below_the_gap": 0.096, "electronic_polarisability_Å3_per_formula_unit": 18.6, "electronic_permittivity_tensor": [[3.74, 0, 0], [0, 3.74, 0], [0, 0, 3.36]], "born_charges_e": [{"site": "Rb", "mean": 1.41, "tensor": [[1.25, 0, 0], [0, 1.25, 0], [0, 0, 1.73]]}, {"site": "Nd", "mean": 3.92, "tensor": [[4.4, 0, 0], [0, 4.4, 0], [0, 0, 2.96]]}, {"site": "Ta", "mean": 5.88, "tensor": [[6.39, 0, 0], [0, 6.39, 0], [0, 0, 4.87]]}, {"site": "O1", "mean": -2.63, "tensor": [[-2.6, 0, 0], [0, -2.6, 0], [0, 0, -2.71]]}, {"site": "O2", "mean": -1.86, "tensor": [[-1.14, 0, 0], [0, -1.14, 0], [0, 0, -3.29]]}, {"site": "O3", "mean": -2.68, "tensor": [[-4.91, 0, 0], [0, -1.86, 0], [0, 0, -1.28]]}]}, "ground_state": {"method": "r²SCAN", "program": "our DFT code", "energy_above_hull_meV_per_atom": 42, "magnetic_order_without_4f_moments": "none"}, "notes_on_the_results": {"notes": ["The structure's stability wasn't tested in HSE06. In r²SCAN a vibration at Γ is imaginary, at 32i cm⁻¹."]}, "run_times": {"this_property": ["Our DFT code, HSE06 single point (11 atoms, 32 k-points): 28 s on 16 vCPUs (AMD EPYC).", "Our DFT code, HSE06 DFPT permittivity and Born charges with their ground state (11 atoms, 32 k-points): 90 s on 16 vCPUs (AMD EPYC).", "Together these used 31 vCPU-minutes."]}}